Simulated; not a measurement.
{"formula": "Zn2V4O9", "space_group": "P-1", "property": "orbital make-up of the electronic states", "method": {"name": "r²SCAN+U (U = 1 eV on V), with Löwdin's projections of the states", "program": "our DFT code", "known_error": "In our tests on eleven compounds of Cr to Ni, VASP's U, which acts on other orbitals than our DFT code's, gave the d states 1 to 9 points more of the valence edge, in one made the lowest empty state another band's, and moved the d states' centre up by up to 0.4 eV and the anion's p down by up to 0.6 in the five where those were compared, while another choice of orbitals often changes a share by 10 to 60% of itself."}, "notes": ["Our DFT code projects the states on free atoms' orbitals, made orthogonal by Löwdin's method, and our own script averages over energy, so counts and shares are approximate.", "A shell's centre is the mean energy of the middle 80% of its filled states, over all its element's atoms, and its marks are the means around their 10% and 90% points. Its count includes its share of the bonds, so a formally empty shell has one too.", "What a shell has below the lowest energy that is counted, as in the 2s bands of N, O and F, is left out, so its count can be short.", "In our tests against measurement (in arXiv:1505.05245 and arXiv:2007.11150), r²SCAN put the d states of Zn and Cd 1.6 to 3.2 eV too high.", "Energies are from the valence-band top, and states are counted down to −12 eV, or −17 for Zn 3d. A shell may have gaps between its marks, so its centre is a mean and needn't be a level. Weight in a distant band can pull a mark far out, and the centre too.", "The U lowers the filled states of the shell that it acts on and raises the empty ones, so these figures depend on its size.", "The shares of the highest filled and the lowest empty state are means over any states that are degenerate with them. Those within 0.3 eV can differ, since a flatter band nearby can outweigh that state.", "The rest of the states lies in shells that aren't named, such as most elements' outer s, or in no orbital, as between the atoms. Most metals' empty p shells aren't projected on, so their neighbours' counts and shares take in part of that weight.", "The remaining notes are on the crystal's structure and ground state.", "In our tests on oxides, the gap in r²SCAN with a U missed measured ones by 0.5 eV on average, and was about as often too wide as too narrow.", "r²SCAN+U can choose the wrong magnetic order, or give one to a crystal that really has none."], "caution": "The crystal's structure or ground state is in some doubt; see the notes after the results.", "values": {"filled_shells": {"Zn 3d": {"electrons_per_atom": 9.9, "centre_eV": -6.25, "lower_mark_eV": -7.3, "upper_mark_eV": -4.0}, "V 3d": {"electrons_per_atom": 3.0, "centre_eV": -3.43, "lower_mark_eV": -6.9, "upper_mark_eV": -0.5}, "O 2p": {"electrons_per_atom": 5.0, "centre_eV": -4.77, "lower_mark_eV": -7.2, "upper_mark_eV": -2.7}}, "shares_within_0.3_eV_of_the_valence_band_top_percent": {"V 3d": 72, "O 2p": 24, "Zn 3d": 1, "the rest": 3}, "shares_within_0.3_eV_of_the_conduction_band_bottom_percent": {"V 3d": 77, "O 2p": 19, "Zn 3d": 1, "the rest": 3}, "shares_of_the_highest_filled_state_percent": {"V 3d": 70, "O 2p": 26, "Zn 3d": 1, "the rest": 4}, "shares_of_the_lowest_empty_state_percent": {"V 3d": 77, "O 2p": 19, "Zn 3d": 1, "the rest": 3}, "other_spins_edge_below_the_valence_band_top_eV": 2.1, "other_spins_edge_above_the_conduction_band_bottom_eV": 1.22, "top_and_bottom_have_opposite_spins": false}, "structure": {"cell": {"a": 5.008, "b": 5.031, "c": 13.811, "alpha": 89, "beta": 89.41, "gamma": 60.24}, "sites": [["Zn", "2i", 0.0138, 0.0059, 0.3571], ["Zn", "2i", 0.0156, 0.9916, 0.143], ["V", "2i", 0.3276, 0.3235, 0.685], ["V", "2i", 0.3319, 0.32, 0.9821], ["V", "2i", 0.3489, 0.3334, 0.1879], ["V", "2i", 0.3452, 0.3211, 0.4819], ["O", "2i", 0.0068, 0.6679, 0.2477], ["O", "2i", 0.0305, 0.6179, 0.5801], ["O", "2i", 0.0349, 0.3455, 0.0813], ["O", "2i", 0.3124, 0.01, 0.2498], ["O", "2i", 0.345, 0.0109, 0.5841], ["O", "2i", 0.3481, 0.6199, 0.0789], ["O", "2i", 0.3477, 0.6627, 0.7526], ["O", "2i", 0.3682, 0.9845, 0.9153], ["O", "2i", 0.3829, 0.6559, 0.4194]], "relaxed_in": "r²SCAN+U (U = 1 eV on V)", "starting_structure": "a calculated one from the Alexandria database"}, "ground_state": {"method": "r²SCAN+U", "program": "our DFT code", "energy_above_hull_meV_per_atom": 58, "magnetic_order": "ferromagnetic"}, "notes_on_the_results": {"notes": ["The remaining notes are on the crystal's structure and ground state.", "The electrons with a U may settle in several states, and this is the lowest that a search found in this cell."]}, "run_times": {"this_property": ["Our DFT code, r²SCAN+U single point with density of states (30 atoms, 147 k-points, 676-point k-mesh for the density of states, spin-polarised): 4.3 min on 16 vCPUs (AMD EPYC)."]}}